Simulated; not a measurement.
{"formula": "Zn2SnO4", "space_group": "P4_122", "property": "band gap under pressure", "method": {"name": "r²SCAN, from cells of slightly less and more volume with the shape and atoms relaxed, at 0 K", "program": "dft", "known_error": "In our tests of r²SCAN on nine mostly stiff crystals without moments, the gap's dE/d ln V was on average 1.0 eV from the measured one and its dE/dP 7 meV per GPa, though a soft crystal's error per GPa can be many times that."}, "notes": ["The slopes leave out spin–orbit coupling, which can change them.", "The remaining notes are on the crystal's structure and ground state.", "The gap of an oxide of Zn, Cd, In or tetravalent Sn in r²SCAN is often half the real one."], "structure": {"cell": {"a": 6.133, "c": 8.616}, "sites": [["Zn", "4a", 0, 0.2248, 0], ["Zn", "4c", 0.2539, 0.2539, 0.375], ["Sn", "4b", 0.5, 0.2339, 0], ["O", "8d", 0.0103, 0.2553, 0.756], ["O", "8d", 0.2574, 0.4775, 0.9901]], "relaxed_in": "r²SCAN", "starting_structure": "a calculated one from the Alexandria database"}, "values": {"gap_slope_with_pressure_meV_per_GPa": 25.4, "gap_slope_with_log_volume_eV": -4.18, "least_direct_gap_slope_with_log_volume_eV": -4.21, "hydrostatic_bulk_modulus_GPa": 165}, "measured": ["Measured on Zn2SnO4 (inverse cubic spinel, Fd-3m): bulk modulus 150 GPa (300 K, high-pressure synchrotron powder XRD)."], "ground_state": {"method": "r²SCAN", "program": "dft", "energy_above_hull_meV_per_atom": 8, "band_gap_eV": 2.01, "band_gap_with_spin_orbit_eV": 2.01, "magnetic_order": "none"}, "notes_on_the_results": {"notes": ["With 2% less and more volume (steps of 0.02 in ln V), and the shape and atoms relaxed, the pressure changes by +3.44 and −3.15 GPa, which is a bulk modulus of 165 GPa. Each 1% of volume changes a by 0.33% and c by 0.35%.", "The r²SCAN gap changes by +83 meV when squeezed and by −84 meV when stretched, so dE/d ln V is −4.18 eV and dE/dP is 25.4 meV per GPa.", "The least direct gap changes by +81 meV when squeezed and by −87 meV when stretched, so its dE/d ln V is −4.21 eV and its dE/dP is 25.6 meV per GPa."]}, "run_times": {"this_property": ["r²SCAN relaxation in a fixed cell, 5 runs (28 atoms, 108 k-points): from 43 s (2 steps) to 99 s (6 steps) on 16 vCPUs, summing to 5.4 min.", "r²SCAN single point with band energies, 3 runs (28 atoms, 36 k-points, bands at 16 k-points): 47 to 55 s each on 4 vCPUs (Intel Xeon), summing to 2.5 min.", "Together these used 97 vCPU-minutes."]}}